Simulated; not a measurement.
{"material": "amorphous Ta₅₈Nb₂₈Hf₁₄ oxide", "family": "optical oxide films and glasses", "design": {"base": "Ta", "second": "Hf", "second_percent": 14, "third": "Nb", "third_percent": 28, "fourth": null, "fourth_percent": 0}, "nominal_atomic_percent": {"Hf": 4.08, "Nb": 8.16, "O": 70.85, "Ta": 16.91}, "method": "The learned potential PET-MAD-S 1.6 cooled 6 melts of about 98 atoms (starting temperature 4300 to 4500 K) at 94 to 99 K/ps, with its pressure corrected to DFT's, to 45% of their starting temperature, and then to 300 K in a few ps. r²SCAN+rVV10 then relaxed each glass's atoms and volume at 0 K. Springs kept the hot anions from pairing. So fast a quench leaves more disorder than a real glass has, and the composition may really crystallise or unmix. VASP then calculated the cells in r²SCAN+rVV10 at one k-point, without spin. A learned potential proposes how the ions follow a strain or a field, and directions in which it slides are pinned. That can leave one cell's modulus a fifth too high. The moduli are Voigt's averages, an upper bound. Neighbours are counted within 1.32 times the cation's usual distance to its three nearest anions, and their means are over the cations. The mean bond length averages each kind of bond's median. The formation energy is from the elements' crystals and molecules, with no correction. The electrons' responses are plain r²SCAN's. The spectrum is of independent electrons on a finer mesh, with the empty bands raised by HSE06's shift. Tauc's line is fitted where α is 30,000 to 200,000 per cm, and no gap is given where it ends well below the cells' lowest transitions. The index is at 633 nm, from ε∞ in a finite field, with that spectrum's dispersion.", "check_against_measurements": {"summary": "Against measurements on dense films and bulk glasses of oxides and oxynitrides, this method's mean error, and its root-mean-square error in a change, were: density 1% low and 5% (45 cases); Young's modulus 18% low and 21% (29 cases); index 1% high and 3% (34 cases); dielectric constant κ 3% low and 37% (76 cases); Tauc gap 13% low and 23% (31 cases, and 1 with no value). Over amorphous materials of all sorts, they were 1% high and 2% for 50 bond lengths, and 1% high and 13% for 53 coordination numbers. No formation energy or thermal conductivity was compared.", "properties": {"density": {"bar": "met", "least_change_taken_as_resolved": "12%"}, "Young's modulus": {"bar": "missed, with an error in a change of 21% (23% among films), against a bar of 11% and 64% for predicting no change", "least_change_taken_as_resolved": "26%"}, "refractive index": {"bar": "missed, with an error in a change of 4.1% among films, against a bar of 3.5% and 19% for predicting no change", "least_change_taken_as_resolved": "7%"}, "dielectric constant κ": {"bar": "missed, with an error in a change of 37% (45% among films), against a bar of 15% and 90% for predicting no change", "least_change_taken_as_resolved": "57%"}, "Tauc gap": {"bar": "missed, with an error in a change of 23%, against a bar of 9% and 39% for predicting no change", "least_change_taken_as_resolved": "26%"}, "mean bond length": {"bar": "missed, with an error in a change of 2.7% among films, against a bar of 2% and 22% for predicting no change", "least_change_taken_as_resolved": "4%"}, "mean coordination number": {"bar": "missed, with an error in a change of 13% (15% among films), against a bar of 10% and 69% for predicting no change", "least_change_taken_as_resolved": "17%"}}}, "density_g_per_cm3": {"mean": 6.7, "standard_error": 0.074, "cells": 6}, "youngs_modulus_gpa": {"mean": 87.247, "standard_error": 3.472, "cells": 6}, "refractive_index": {"mean": 2.115, "standard_error": 0.012, "cells": 4}, "static_dielectric_constant": {"mean": 18.917, "standard_error": 0.292, "cells": 4}, "tauc_gap_ev": {"mean": 4.339, "standard_error": 0.04, "cells": 4}, "mean_coordination": {"mean": 5.622, "standard_error": 0.053, "cells": 6}, "mean_bond_length_angstrom": {"mean": 1.971, "standard_error": 0.005, "cells": 6}, "formation_energy_ev_per_atom": {"mean": -3.047, "standard_error": 0.006, "cells": 6}, "neighbours": {"Hf": {"O": {"number": 5.917, "median_distance_angstrom": 2.066}}, "Nb": {"O": {"number": 5.667, "median_distance_angstrom": 1.968}}, "O": {"Hf": {"number": 0.34, "median_distance_angstrom": 2.066}, "Nb": {"number": 0.651, "median_distance_angstrom": 1.968}, "Ta": {"number": 1.323, "median_distance_angstrom": 1.948}}, "Ta": {"O": {"number": 5.53, "median_distance_angstrom": 1.948}}}, "spectrum": {"note": "Near and below the gap it includes the defect states that so fast a quench leaves.", "photon_energy_ev": [3.3, 3.8, 4.3, 4.8, 5.3, 5.8, 6.3, 6.8, 7.3], "epsilon_2": [0.0, 0.0, 0.022, 0.477, 1.759, 3.689, 5.107, 5.595, 5.293]}, "notes_on_the_results": {"remarks": ["HSE06's highest filled and lowest empty levels at Γ, which may be a defect's, lie 4.28, 4.03, 4.31, 4.49 eV apart in the cells. It puts the six levels on each side of the gap 1.07 eV further apart, on average, than r²SCAN does.", "Tauc's line is fitted to the cells' mean r²SCAN spectrum of independent electrons, raised by that much, where α is 30,000 to 200,000 cm⁻¹. α first reaches 10,000 cm⁻¹ at 4.55 eV and 100,000 cm⁻¹ at 5.10 eV.", "The cells' own indices are 2.113, 2.092, 2.149, 2.107, and those cells' mean density is 6.749 g/cm³."]}, "run_times": ["melt and quench on the learned potential PET-MAD-S 1.6, 6 runs (96 to 103 atoms): 4,998 to 7,516 s each on 4 vCPUs (AMD EPYC).", "r²SCAN+rVV10 relaxation in VASP, 6 runs (96 to 103 atoms): 656 to 1,594 s each on 16 vCPUs (AMD EPYC, Intel Xeon).", "r²SCAN response to a field in VASP, 4 runs (96 to 103 atoms): 1,526 to 3,955 s each on 16 vCPUs (AMD EPYC, Intel Xeon).", "r²SCAN+rVV10 force constants in VASP, 4 runs (96 to 103 atoms): 418 to 1,131 s each on 16 vCPUs (AMD EPYC, Intel Xeon).", "r²SCAN+rVV10 elastic constants in VASP, 6 runs (96 to 103 atoms): 838 to 1,405 s each on 16 vCPUs (AMD EPYC, Intel Xeon).", "HSE06 levels in VASP, 4 runs (96 to 103 atoms): 174 to 309 s each on 16 vCPUs (AMD EPYC, Intel Xeon).", "r²SCAN optical spectrum in VASP, 4 runs (96 to 103 atoms): 536 to 1,357 s each on 16 vCPUs (AMD EPYC, Intel Xeon).", "r²SCAN response to a field in VASP (again, by damped steps, as the Born charges had missed their sum rule) (103 atoms): 4,699 s on 16 vCPUs (Intel Xeon)."]}